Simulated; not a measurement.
{"formula": "BaLa(BO3)2", "space_group": "R-3", "property": "Bader charges", "method": {"name": "r²SCAN, with Bader's analysis of the density", "program": "our DFT code", "known_error": "In our tests on over 100 crystals, our DFT code's and VASP's mean charges of an element differed by 0.01 e in the median, and by about 0.3 e at most, in perchlorates, where our DFT code's match a calculation with all the electrons."}, "notes": ["A Bader charge is not an oxidation state: in a salt it's usually smaller, and in an alloy it also counts how the atoms share the space.", "Our own script averages the atoms' charges, and gives any maximum of the density on a bond between two like atoms of a non-metal or metalloid to those atoms.", "Electrons between the atoms, as in an electride, count as an atom's unless the density has a maximum there.", "The remaining notes are on the crystal's structure and ground state.", "r²SCAN can give a metal moments that are too large, or that the real one lacks, and can choose the wrong order."], "caution": "The crystal's structure or ground state is in some doubt; see the notes after the results.", "structure": {"cell": {"a": 5.339, "c": 19.024}, "sites": [["Ba", "3a", 0, 0, 0], ["La", "3b", 0, 0, 0.5], ["B", "6c", 0, 0, 0.2446], ["O", "18f", 0.0327, 0.2712, 0.2449]], "relaxed_in": "r²SCAN", "starting_structure": "a calculated one from the Alexandria database"}, "values": {"mean_charges_e": {"Ba": 1.69, "La": 2.28, "B": 2.41, "O": -1.46}, "mean_basin_volumes_Å3": {"Ba": 25.5, "La": 19.2, "B": 1.7, "O": 18.1}}, "ground_state": {"method": "r²SCAN", "program": "our DFT code", "energy_above_hull_meV_per_atom": 126, "magnetic_order": "ferromagnetic", "kind_of_order_is_decided_in_this_method": false}, "notes_on_the_results": {"notes": ["The remaining notes are on the crystal's structure and ground state.", "The magnetic order is undecided, since a rougher run with opposed spins, which are slight within the atomic spheres, ended near or below parallel spins and wasn't followed up.", "The crystal's carriers and moments are those of holes in its anions' p bands. A functional without exact exchange spreads such holes too far, and so can a hybrid on the same symmetric structure. A real crystal would probably trap them, on single anions or in bonds between two, and not be a magnetic metal."]}, "run_times": {"this_property": ["Our DFT code, r²SCAN single point with Bader charges (10 atoms, 675 k-points, spin-polarised): 25 s on 16 vCPUs (AMD EPYC)."]}}